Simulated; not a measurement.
{"formula": "Rb2Se2", "space_group": "P-62m", "property": "second-order optical susceptibility", "method": {"name": "r²SCAN perturbation theory to third order, for the electrons at low frequency with the ions held, on the structure from r²SCAN+rVV10", "program": "The DFT code, with our own scripts for the figures over directions", "known_error": "In our tests on CdTe, ZnGeP₂, GaAs and ZnO, whose gaps in r²SCAN are under 1.5 eV, the largest entries were 1.2, 1.2, 1.35 and 3.2 times those measured with infrared light (ZnO's by Zu et al., arXiv:2304.14532), and a smaller entry was far rougher."}, "notes": ["The response has local fields but no excitons, and keeps r²SCAN's own gap, which is about 1.2 eV on its k-mesh, though a mesh can miss the band edges.", "d is half of χ⁽²⁾, in Voigt's notation with x along a and z along c. Symmetry, and Kleinman's at low frequency, gives the entries that aren't listed, and all change sign in the inverted crystal.", "A powder's d is Kurtz and Perry's root mean square over orientations, which ignores phase matching. The largest d is a size, without its sign.", "Miller's ratio is the powder's d over the cube of the mean linear susceptibility.", "The remaining notes are on the crystal's structure and ground state.", "A real form can lie above another if it is made at high pressure or temperature. DFT can also misrank two forms, as r²SCAN puts rutile above anatase, and hcp Co above bcc.", "The gap in r²SCAN+rVV10 is typically 20 to 30% too narrow, by our tests."], "structure": {"cell": {"a": 9.272, "c": 6.145}, "sites": [["Rb", "3f", 0.3134, 0, 0], ["Rb", "3g", 0.6479, 0, 0.5], ["Se", "2e", 0, 0, 0.3045], ["Se", "4h", "1/3", "2/3", 0.1969]], "relaxed_in": "r²SCAN+rVV10", "starting_structure": "a calculated one from the Materials Project"}, "values": {"powder_d_pm_per_V": 0.24, "largest_d_with_pump_and_harmonic_polarised_alike_pm_per_V": 0.34, "light_polarised_for_that_d": "along a", "d_pm_per_V": {"d11": 0.34}, "refractive_indices_for_light_polarised": {"across c": 1.715, "along c": 1.997}, "miller_ratio_pm_per_V": 0.02}, "ground_state": {"method": "r²SCAN+rVV10", "program": "dft", "energy_above_hull_meV_per_atom": 14, "magnetic_order": "none"}, "notes_on_the_results": {"notes": ["The remaining notes are on the crystal's structure and ground state.", "The crystal lies 14 meV per atom above another structure of this formula, one built by analogy with a form of RbTe, in space group Pbam."]}, "run_times": {"this_property": ["r²SCAN DFPT Raman tensors and χ⁽²⁾ with their ground state (12 atoms, 36 k-points, 175-point k-mesh for the density and further k-points of its own for the field's response): 3.3 min on 16 vCPUs (Intel Xeon)."]}}